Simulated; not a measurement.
{"formula": "SiC", "space_group": "P6_3mc", "property": "point defect", "of": {"defect": "Co on Si's site"}, "method": {"name": "r²SCAN supercell at one k-point, searched from several starting structures in PBEsol, corrected for its size, and set against HSE06's band edges, with the energies of the states that are stable or nearly so from a larger supercell of 156 atoms", "program": "VASP 6.6.1, with our DFT code for the band edges and the permittivity, and pydefect 0.10.1 for the correction", "known_error": "Twenty-nine levels of Ti to Cu, nearly all in tetrahedral semiconductors, were 0.2 eV from measured ones on average, but both in gaps of over 3.5 eV were 0.8 too high; formation energies were 0.5 eV off for Schottky and Frenkel pairs, nearly all in halides, and a like calculation of neutral oxygen vacancies was 0.8 eV off; those tests had no larger supercell."}, "notes": ["Charges from +1 to −3 were calculated, in a supercell of 64 atoms whose images lie 9.6 Å apart. There, at one mean-value k-point, away from Γ, VASP relaxed 24 defect structures with PBEsol, and then, with r²SCAN, the best at each charge that the defect held. A relaxation stops, often at its first step in the second functional, once it is predicted to gain under 4 meV more in the first or 8 meV in the second, and that gain is counted. One that runs out of steps may have up to 50 meV left. The size correction (after Kumagai and Oba) uses a static permittivity of 9.6 to 10.7 by axis.", "Where Co has a partly filled d or f shell, its levels are less sure, since r²SCAN misplaces such a shell.", "The remaining notes are on the crystal's structure and ground state.", "The gap in r²SCAN is typically 20 to 30% too narrow, by our tests."], "caution": "Some of these results are doubtful; see the notes after them.", "values": {"host_band_gap_eV": 3.16, "stable_charges": [1, 0, -1, -2], "transition_levels": [{"charges": "+1/0", "above_valence_band_eV": 1.25, "below_conduction_band_eV": 1.92}, {"charges": "0/-1", "above_valence_band_eV": 1.66, "below_conduction_band_eV": 1.51}, {"charges": "-1/-2", "above_valence_band_eV": 2.09, "below_conduction_band_eV": 1.07}], "formation_energy_with_fermi_level_at_valence_band_top_eV": {"+1": 2.7, "0": 3.94, "-1": 5.59, "-2": 7.69}, "formation_energy_with_fermi_level_in_mid_gap_eV": 3.94, "growth_for_these_energies": {"favours_the_defect": "most", "chemical_potentials_from_elements_at_0_K_eV": {"Co": -0.37, "Si": -0.59}, "in_equilibrium_with": ["elemental C", "solid CoSi from the Materials Project"]}, "unpaired_electrons": {"+1": 0, "0": 1, "-1": 2, "-2": 3}, "capture_of_a_carrier": {"charge_before": -1, "captures": "hole", "zero_phonon_line_eV": 1.66, "relaxation_energy_eV": 0.29, "mean_phonon_energy_meV": 79, "huang_rhys_factor": 3.7, "classical_barrier_to_nonradiative_capture_eV": 1.6, "emission_peak_if_radiative_eV": 1.36, "emission_width_at_300_K_eV": 0.37}}, "structure": {"cell": {"a": 3.075, "c": 5.048}, "sites": [["Si", "2b", "1/3", "2/3", 0], ["C", "2b", "1/3", "2/3", 0.3758]], "relaxed_in": "r²SCAN", "starting_structure": "a measured one from the Crystallography Open Database"}, "ground_state": {"method": "r²SCAN", "program": "our DFT code", "energy_above_hull_meV_per_atom": 0, "magnetic_order": "none"}, "notes_on_the_results": {"notes": ["Aligned by the mean electrostatic potential, HSE06's valence-band top lies 0.48 eV below r²SCAN's, and its conduction-band bottom 0.02 eV above r²SCAN's, whose gap is 2.66 eV with the supercell's settings. Unless it is said below, a deep level stays put while those edges move, so its depth changes by that edge's shift.", "With r²SCAN, VASP also relaxed the states that are stable or nearly so in a larger supercell, of 156 atoms whose images lie 12.2 Å apart, and corrected them likewise. That changed their energies by +0.18 eV at +1, +0.17 eV at 0, +0.12 eV at −1 and +0.04 eV at −2. The results include those changes, while the structures, the relaxation that follows a capture and any other state's energy are the first cell's. Counting from the valence-band top, the first cell alone gave (+1/0) at 1.26 eV; (0/−1) at 1.71 eV; (−1/−2) at 2.18 eV. A still larger cell might move the formation energy by up to as much again, either way.", "At a charge of −1, with two unpaired electrons and 87% of the atoms' spin on one Co, it has 4 C at 1.97 Å, where Si had 4 C at 1.89 Å. At a charge of −2, with three unpaired electrons and 89% of the atoms' spin on one Co, it has 4 C at 2.02 Å, where Si had 4 C at 1.89 Å. At a charge of 0, with one unpaired electron and 83% of the atoms' spin on one Co, it has 4 C at 1.92 Å, where Si had 4 C at 1.89 Å. At a charge of +1, it has 4 C at 1.86 to 1.90 Å, where Si had 4 C at 1.89 Å.", "At a charge of −1 the defect can capture a hole from the valence-band top, which frees 1.66 eV. The atoms then move, by 0.7 amu^½ Å in mass-weighted distance, and give 0.29 eV to phonons, so the emission peaks at 1.36 eV. Of that relaxation, 0.11 eV is the correction for the cell's size, mostly for the ions' polarisation beyond it. The motion and its forces are only those within the cell. By the forces that set off that motion, the phonons' mean energy is 79 meV, and so the Huang–Rhys factor is 3.7. That makes the band 0.36 eV wide at half its height in the cold, and 0.37 eV at 300 K. The two states' parabolas cross 1.6 eV up, which is the classical barrier to capture without light. Any error in HSE06's gap passes into these energies. Stiff modes rule the phonons' mean energy, so the Huang–Rhys factor is a lower bound. This isn't the light of a transition within Co's own d or f shells, which wasn't calculated. In our tests in GaN, this method's emission peaks were 0.15 to 0.9 eV too low.", "With the Fermi level at the valence-band top, the formation energy is 11.90 eV at a charge of −3. By these runs that charge is never stable, and in a larger cell the defect may not keep it.", "Only the nearest neighbours are listed, so longer bonds may be left out. HSE06 often makes so wide a gap too narrow, by a few tenths of an eV or, in the widest, by over 2 eV, so levels may lie further from one edge or both than is given, and one just inside the true gap may be missed. The edges' error also passes into the formation energies of charged states, and of those with a shallow or localised carrier.", "Another form of this crystal is 4 meV per atom lower, so this one may be unstable to a distortion that this supercell can't hold.", "The remaining notes are on the crystal's structure and ground state.", "Another structure of this formula is level with the crystal within the error of its estimate. The estimate rests on a stored DFT result in VASP's r²SCAN, shifted by a fit to the scale of our DFT code's r²SCAN. Only the shift depends on a structure that a learned potential relaxed."]}, "run_times": {"this_property": ["Our DFT code, r²SCAN single point (4 atoms, 320 k-points): 3 s on 4 vCPUs (AMD EPYC).", "Our DFT code, HSE06 single point with band energies (4 atoms, 320 k-points, bands at 1 k-point): 7 s on 16 vCPUs (AMD EPYC).", "Our DFT code, r²SCAN single point with band energies (4 atoms, 600 k-points, bands at 4 k-points): 3 s on 4 vCPUs (AMD EPYC).", "Our DFT code, r²SCAN DFPT Γ-point phonons, permittivity and Born charges with their ground state (4 atoms, 320 k-points, 320-point k-mesh for the density and further k-points of its own for the field's response): 12 s on 4 vCPUs (AMD EPYC).", "pydefect, finite-size charge corrections, 31 runs: 2 to 3 s each on 4 vCPUs, summing to 68 s.", "Its runs, timed or not, include those on the perfect crystal, and any on an element, but not those behind its hull of competing phases."]}}